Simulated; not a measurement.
{"formula": "CaMgSe2", "space_group": "R-3m", "property": "point defect", "of": {"defect": "interstitial Mg"}, "method": {"name": "r²SCAN supercell at one k-point, searched from several starting structures in PBEsol, corrected for its size, and set against HSE06's band edges", "program": "VASP 6.6.1, with our DFT code for the band edges and the permittivity, and pydefect 0.10.1 for the correction"}, "notes": ["Charges from +2 to 0 were calculated, in a supercell of 48 atoms whose images lie 10.7 Å apart. There, at one mean-value k-point, away from Γ, VASP relaxed seven defect structures with PBEsol, and then, with r²SCAN, the best at each charge that the defect held. A relaxation stops, often at its first step in the second functional, once it is predicted to gain under 4 meV more in the first or 8 meV in the second, and that gain is counted. One that runs out of steps may have up to 50 meV left. The size correction (after Kumagai and Oba) uses a static permittivity of 13.6 to 13.7 by axis.", "Only its likeliest places were calculated, so a lower one may have been missed. Only the nearest neighbours are listed, so longer bonds may be left out. HSE06 often makes so wide a gap too narrow, by a few tenths of an eV or, in the widest, by over 2 eV, so levels may lie further from one edge or both than is given, and one just inside the true gap may be missed. The edges' error also passes into the formation energies of charged states, and of those with a shallow or localised carrier.", "The remaining notes are on the crystal's structure and ground state.", "The gap in r²SCAN is typically 20 to 30% too narrow, by our tests."], "caution": "Some of these results are doubtful; see the notes after them.", "values": {"host_band_gap_eV": 3.37, "stable_charges": [2, 1, 0], "further_charges_may_be_stable": true, "transition_levels": [{"charges": "+2/+1", "above_valence_band_eV": 2.53, "below_conduction_band_eV": 0.84}, {"charges": "+1/0", "above_valence_band_eV": 3.27, "below_conduction_band_eV": 0.09}], "formation_energy_with_fermi_level_at_valence_band_top_eV": {"+2": -1.74, "+1": 0.79, "0": 4.06}, "formation_energy_with_fermi_level_in_mid_gap_eV": 1.62, "growth_for_these_energies": {"favours_the_defect": "most", "chemical_potentials_from_elements_at_0_K_eV": {"Mg": 0.0}, "in_equilibrium_with": ["the phases into which the crystal would decompose, in its place", "elemental Mg"]}, "opposite_growth": {"chemical_potentials_from_elements_at_0_K_eV": {"Mg": -2.91}, "in_equilibrium_with": ["the phases into which the crystal would decompose, in its place", "solid MgSe from the Materials Project", "solid MgSe₂ from the Materials Project"], "adds_to_formation_energy_eV": 2.91}, "unpaired_electrons": {"+2": 0, "+1": 1, "0": 0}, "capture_of_a_carrier": {"charge_before": 1, "captures": "hole", "zero_phonon_line_eV": 2.53, "relaxation_energy_eV": 1.15, "mean_phonon_energy_meV": 22, "huang_rhys_factor": 51.8, "classical_barrier_to_nonradiative_capture_eV": 0.41, "emission_peak_if_radiative_eV": 1.38, "emission_width_at_300_K_eV": 0.59}}, "structure": {"cell": {"a": 4.034, "c": 19.771}, "sites": [["Ca", "3a", 0, 0, 0], ["Mg", "3b", 0, 0, 0.5], ["Se", "6c", 0, 0, 0.2433]], "relaxed_in": "r²SCAN", "starting_structure": "a calculated one from the Alexandria database"}, "ground_state": {"method": "r²SCAN", "program": "our DFT code", "energy_above_hull_meV_per_atom": 27, "magnetic_order": "none"}, "notes_on_the_results": {"notes": ["Aligned by the mean electrostatic potential, HSE06's valence-band top lies 0.31 eV below r²SCAN's, and its conduction-band bottom 0.15 eV above r²SCAN's, whose gap is 2.90 eV with the supercell's settings. Unless it is said below, a deep level stays put while those edges move, so its depth changes by that edge's shift.", "At a charge of +2, it has 4 Se at 2.39 to 2.45 Å. At a charge of +1, with one unpaired electron and 52% of the atoms' spin on two Mg, it has 3 Se at 2.44 to 2.48 Å and 1 Mg at 2.64 Å, and one Mg atom has moved 1.3 Å away from it. At a charge of 0, it has 3 Se at 2.51 Å and 1 Mg at 2.53 Å, and one Mg atom has moved 1.3 Å away from it.", "These energies put the crystal 27 meV per atom above its competing phases of other formulas, which is within the functional's error, so it is taken as level with them, which narrows the chemical potentials' range or fixes them.", "At a charge of +1 the defect can capture a hole from the valence-band top, which frees 2.53 eV. The atoms then move, by 9.0 amu^½ Å in mass-weighted distance, and give 1.15 eV to phonons, so the emission peaks at 1.38 eV. Of that relaxation, 0.16 eV is the correction for the cell's size, mostly for the ions' polarisation beyond it. The motion and its forces are only those within the cell. By the forces that set off that motion, the phonons' mean energy is 22 meV, and so the Huang–Rhys factor is 52. That makes the band 0.38 eV wide at half its height in the cold, and 0.59 eV at 300 K. The two states' parabolas cross 0.41 eV up, which is the classical barrier to capture without light. Any error in HSE06's gap passes into these energies. Stiff modes rule the phonons' mean energy, so the Huang–Rhys factor is a lower bound. In our tests in GaN, this method's emission peaks were 0.15 to 0.9 eV too low.", "No run was made at a negative charge, since the search stops where PBEsol shows no level of the defect's own for more electrons, so such a state isn't ruled out.", "With the Fermi level less than 0.87 eV above the valence-band top its energy is below zero, so it would form until it had pushed the Fermi level back."], "on_the_method": {"known_error": "This sort of defect wasn't checked systematically, but donors' levels deeper than 0.1 eV were 0.4 eV from measured ones on average, and anion vacancies' 0.6 eV; formation energies were 0.5 eV off for Schottky and Frenkel pairs, nearly all in halides, and a like calculation of neutral oxygen vacancies was 0.8 eV off."}}, "run_times": {"this_property": ["Our DFT code, r²SCAN single point (4 atoms, 108 k-points): 3 s on 4 vCPUs (Intel Xeon).", "Our DFT code, HSE06 single point (4 atoms, 108 k-points): 6 s on 16 vCPUs (Intel Xeon).", "Our DFT code, r²SCAN single point with band energies (4 atoms, 196 k-points, bands at 4 k-points): 4 s on 4 vCPUs (Intel Xeon).", "Our DFT code, r²SCAN DFPT Γ-point phonons, permittivity and Born charges with their ground state (4 atoms, 108 k-points, further k-points of its own for the field's response): 26 s on 4 vCPUs (AMD EPYC).", "pydefect, finite-size charge corrections, 9 runs: 2 to 3 s each on 4 vCPUs (AMD EPYC), summing to 24 s.", "Its runs, timed or not, include those on the perfect crystal, and any on an element, but not those behind its hull of competing phases."]}}